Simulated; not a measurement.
{"formula": "CmPo2O5Br", "space_group": "I4/mmm", "property": "magnetic ordering temperature, exchange couplings and magnons", "method": {"name": "r²SCAN fit to collinear orders' energies, with a classical Monte Carlo", "program": "The DFT code and UppASD 6.0.2", "known_error": "Our tests had too few crystals with such spins to give its error."}, "notes": ["The couplings are from the energies of collinear orders, with the relaxed crystal held. 11 runs were made, in cells of up to 36 atoms. The k-meshes have 16 to 32 points.", "The Curie–Weiss temperature is much rougher than an ordering temperature, and can have the wrong sign where couplings compete.", "With the same couplings, quantum spins S would have mean-field and Curie–Weiss temperatures (S + 1)/S times as large as these classical ones.", "The remaining notes are on the crystal's structure and ground state.", "Nearly all the compounds of Cm and Po from which the hull is built are copies of like elements' compounds, so a missing competing phase is likelier than usual.", "Without spin–orbit coupling, the gap in r²SCAN of a compound of Pb, Bi or Po can be far wider than the real one, as it is in PbTe and Bi₂Te₃.", "With spin–orbit coupling a gap in r²SCAN is usually too narrow, so it needn't be nearer the real one than the gap without.", "r²SCAN can choose the wrong magnetic order, or give one to a crystal that really has none."], "caution": "Some of these results are doubtful; see the notes after them.", "structure": {"cell": {"a": 5.571, "c": 19.018}, "sites": [["Cm", "4d", 0, 0.5, 0.25], ["Po", "4e", 0, 0, 0.1078], ["Po", "4e", 0, 0, 0.3718], ["Br", "4c", 0, 0.5, 0], ["O", "4e", 0, 0, 0.2664], ["O", "16m", 0.2343, 0.2343, 0.1605]], "relaxed_in": "r²SCAN", "starting_structure": "a guess, made by putting other elements into another crystal's structure, with its cell estimated from like compounds, by learned potentials and a fit to DFT's volumes"}, "values": {"neel_temperature_K": null}, "ground_state": {"method": "r²SCAN", "program": "dft", "energy_above_hull_meV_per_atom": 0, "magnetic_order": "antiferromagnetic"}, "notes_on_the_results": {"notes": ["Because of the f moments of Cm, none of the figures below is given as a value.", "They are fitted to E = −Σ J e·e over pairs of unit vectors, so a positive J favours parallel spins. There are 4 couplings, out to 9.5 Å, which take in those of longer bonds. Of the couplings, 1 is too small to tell from none, and taken as none. The fit misses the energies by 0.01 meV per spin, where those energies span 3.0 meV per spin. The spins are Cm 7.0 μB, by the orders' net moments. Spin–orbit coupling is left out, and the functional describes the f moments of Cm badly, so what follows may be far from the truth.", "The chief couplings in meV, each with the first atom's number of such neighbours and how their spins lie: Cm–Cm −0.73 (4 at 3.94 Å, opposed), −0.09 (4 at 5.57 Å, parallel), −0.02 (2 at 9.51 Å, opposed).", "All of one atom's couplings add up to: Cm +2.59 meV. In such a sum each counts as positive where it favours this order. In the model, parallel spins lie 3.0 meV per spin above this order, with the structure held.", "In the model this order is stable against every small turn, so no spiral, canting or other order lies lower.", "In a classical Monte Carlo (UppASD) it orders at 4.9 K, against 10 K in mean field. In one direction its order has next to no stiffness, since its layers or chains are hardly coupled or since couplings cancel, and a lone layer or chain of such spins never quite orders. So the Monte Carlo's figure is only an estimate: the temperature at which the order spreads across the finite sample that was simulated, or across one of its layers. Whether and where the real crystal orders would depend on its anisotropy and on quantum fluctuations, which are left out. The Curie–Weiss temperature is −13 K for these classical spins.", "Magnons, by UppASD's linear spin-wave theory without anisotropy: their band is 0.74 meV wide, and long waves travel at 0.31 km/s in the fastest direction and 0.12 in the slowest."]}, "run_times": {"this_property": ["r²SCAN single point, 8 runs (spin-polarised): from 50 s (18 atoms, 32 k-points) to 2.8 min (36 atoms, 16 k-points) on 4 vCPUs (Intel Xeon), summing to 16 min.", "r²SCAN single point, 3 runs (36 atoms, 16 k-points, spin-polarised): 25 to 86 s each on 16 vCPUs (Intel Xeon), summing to 3.1 min.", "UppASD, classical Heisenberg Monte Carlo temperature scan with the model's ground state and spin waves (2 spins and 10 couplings per cell, supercells of some thousands of spins): 37 s on 16 vCPUs (AMD EPYC).", "Together these used 2.0 vCPU-hours."]}}